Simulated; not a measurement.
{"formula": "Ti2P", "space_group": "I4/mmm", "property": "orbital make-up of the electronic states", "method": {"name": "r²SCAN, with Löwdin's projections of the states", "program": "our DFT code", "known_error": "In our tests on 61 crystals, our DFT code and VASP agreed within 0.05 eV on a centre and 1 point on a share nine times in ten, but another choice of orbitals often changes a share by 10 to 60% of itself, and typically moves a centre by 0.1 eV, or by 0.3 for an early metal's d and 0.7 for a metal's p."}, "notes": ["Our DFT code projects the states on free atoms' orbitals, made orthogonal by Löwdin's method, and our own script averages over energy, so counts and shares are approximate.", "A shell's centre is the mean energy of the middle 80% of its filled states, over all its element's atoms, and its marks are the means around their 10% and 90% points. Its count includes its share of the bonds, so a formally empty shell has one too.", "Energies are from the Fermi level, and states are counted down to −17 eV. A shell may have gaps between its marks, so its centre is a mean and needn't be a level. Weight in a distant band can pull a mark far out, and the centre too.", "Densities of states are of both spins, and are converged to about 5%, except beside narrow peaks and in dips. Those at the Fermi level are averaged over about 0.1 eV, so beside a steep edge they take in its tail.", "The rest of the states lies in shells that aren't named, such as most elements' outer s, or in no orbital, as between the atoms. Most metals' empty p shells aren't projected on, so their neighbours' counts and shares take in part of that weight."], "caution": "The crystal's structure or ground state is in some doubt; see the notes after the results.", "structure": {"cell": {"a": 3.576, "c": 13.768}, "sites": [["Ti", "4c", 0, 0.5, 0], ["Ti", "4e", 0, 0, 0.1797], ["P", "4e", 0, 0, 0.3634]], "relaxed_in": "r²SCAN", "starting_structure": "a calculated one from the Open Quantum Materials Database"}, "values": {"filled_shells": {"Ti 3d": {"electrons_per_atom": 3.1, "centre_eV": -1.86, "lower_mark_eV": -5.4, "upper_mark_eV": -0.3}, "P 3p": {"electrons_per_atom": 3.9, "centre_eV": -4.38, "lower_mark_eV": -5.9, "upper_mark_eV": -3.0}}, "states_at_the_fermi_level_per_eV_per_atom": 0.55, "mean_states_per_eV_per_atom_in_ranges_from_the_fermi_level": {"−1.5 to 0 eV": 0.84, "−0.3 to 0 eV": 0.65, "0 to 0.3 eV": 0.55, "0 to 1.5 eV": 0.81}, "shares_at_the_fermi_level_percent": {"Ti 3d": 90, "P 3p": 4, "the rest": 6}, "states_at_the_fermi_level_per_eV_per_atom_of_its_element": {"Ti 3d": 0.73, "P 3p": 0.065}}, "ground_state": {"method": "r²SCAN", "program": "our DFT code", "energy_above_hull_meV_per_atom": 30, "magnetic_order": "none"}, "notes_on_the_results": {"notes": ["Within 1.5 eV of the Fermi level the density of states, per eV and atom and averaged over about 0.1 eV, is highest (1.34) at −1.15 eV. It stays above half of that from −1.33 to −0.18 eV. Within 1.5 eV of the Fermi level it is lowest (0.55) at the Fermi level.", "The remaining notes are on the crystal's structure and ground state.", "The crystal lies 30 meV per atom above another structure of this formula, one from OQMD in space group Pnma.", "Another structure of this formula, one from the Materials Project in space group P-62m, lies 17 meV per atom below the crystal."]}, "run_times": {"this_property": ["Our DFT code, r²SCAN single point with density of states (6 atoms, 10×10×10 k-mesh, 19×19×19 k-mesh for the density of states): 15 s on 16 vCPUs (Intel Xeon)."]}}